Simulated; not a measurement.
{"formula": "Cs2ZnRu(CN)6", "space_group": "Fm-3m", "property": "band gap", "method": {"name": "HSE06, without phonons or spin–orbit coupling, but for the values that name the coupling", "program": "dft"}, "notes": ["If this gap lies between the filled and the empty d levels of Ru, excitations within that shell can absorb light far below it.", "HSE06's band edges were sought on its k-mesh, at points where the ground state's bands lie at or near their edges, and where its own levels pointed to a narrower gap. So a place that symmetry doesn't fix is usually taken from those bands, and is only rough.", "Coordinates of k are in the reciprocal axes of the conventional cell."], "structure": {"cell": {"a": 10.602}, "sites": [["Cs", "8c", 0.25, 0.25, 0.25], ["Zn", "4a", 0, 0, 0], ["Ru", "4b", 0.5, 0.5, 0.5], ["C", "24e", 0.3102, 0, 0], ["N", "24e", 0.2002, 0, 0]], "relaxed_in": "r²SCAN", "starting_structure": "a calculated one from the Materials Cloud three-dimensional crystals database, as copied in the data set Massive Atomic Diversity"}, "values": {"band_gap_eV": 5.8, "gap_type": "indirect", "valence_top_at": "X", "conduction_bottom_at": "Γ", "least_direct_gap_eV": 6.09, "least_direct_gap_at": "near k = (0.77, 0, 0)", "band_gap_with_spin_orbit_eV": 5.74}, "ground_state": {"method": "r²SCAN", "program": "dft", "energy_above_hull_meV_per_atom": 0, "band_gap_eV": 4.94, "magnetic_order": "none"}, "notes_on_the_results": {"notes": ["The gap with spin–orbit coupling is HSE06's, less the 0.06 eV that the coupling takes from the gap in r²SCAN on this structure."], "on_the_method": {"known_error": "In our tests on 13 compounds of Ru, Rh or Os without moments, to which it gave under 2.3 eV, HSE06's gap was always wider than the measured one, by 0.35 eV on average."}}, "run_times": {"this_property": ["HSE06 single point with band energies (16 atoms, 16 k-points, bands at 4 k-points): 13 s on 16 vCPUs (AMD EPYC).", "r²SCAN+SOC single point with band energies (16 atoms, 3×3×3 k-mesh, with a search for the band edges over many further k-points): 8 s on 16 vCPUs (AMD EPYC).", "Together these used 5.6 vCPU-minutes.", "Of these, the runs added for a study of the band edges with spin–orbit coupling (methods run: r²SCAN+SOC) used 2.1 vCPU-minutes.", "A calculation may also rest on runs that weren't added for it."]}}